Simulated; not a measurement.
{"formula": "ZrMnNi", "space_group": "Amm2", "property": "orbital make-up of the electronic states", "method": {"name": "r²SCAN, with Löwdin's projections of the states", "program": "our DFT code", "known_error": "In our tests on 61 crystals, our DFT code and VASP agreed within 0.05 eV on a centre and 1 point on a share nine times in ten, but another choice of orbitals often changes a share by 10 to 60% of itself, and typically moves a centre by 0.1 eV, or by 0.3 for an early metal's d and 0.7 for a metal's p."}, "notes": ["Our DFT code projects the states on free atoms' orbitals, made orthogonal by Löwdin's method, and our own script averages over energy, so counts and shares are approximate.", "A shell's centre is the mean energy of the middle 80% of its filled states, over all its element's atoms, and its marks are the means around their 10% and 90% points. Its count includes its share of the bonds, so a formally empty shell has one too.", "Energies are from the Fermi level, and states are counted down to −12 eV, or −17 for Zr 4d. A shell may have gaps between its marks, so its centre is a mean and needn't be a level. Weight in a distant band can pull a mark far out, and the centre too.", "Densities of states are of both spins, and are converged to about 5%, except beside narrow peaks and in dips. Those at the Fermi level are averaged over about 0.1 eV, so beside a steep edge they take in its tail.", "The rest of the states lies in shells that aren't named, such as most elements' outer s, or in no orbital, as between the atoms. Most metals' empty p shells aren't projected on, so their neighbours' counts and shares take in part of that weight.", "The remaining notes are on the crystal's structure and ground state.", "r²SCAN can give a metal moments that are too large, or that the real one lacks, and can choose the wrong order.", "r²SCAN's large moments on Mn made several metals' volumes over 5% too large in our tests."], "caution": "The crystal's structure or ground state is in some doubt; see the notes after the results.", "values": {"filled_shells": {"Zr 4d": {"electrons_per_atom": 3.2, "centre_eV": -2.13, "lower_mark_eV": -4.3, "upper_mark_eV": -0.4}, "Mn 3d": {"electrons_per_atom": 5.7, "centre_eV": -2.47, "lower_mark_eV": -4.0, "upper_mark_eV": -0.8}, "Ni 3d": {"electrons_per_atom": 8.8, "centre_eV": -2.32, "lower_mark_eV": -3.6, "upper_mark_eV": -1.1}}, "states_at_the_fermi_level_per_eV_per_atom": 0.61, "mean_states_per_eV_per_atom_in_ranges_from_the_fermi_level": {"−1.5 to 0 eV": 1.06, "−0.3 to 0 eV": 0.67, "0 to 0.3 eV": 0.8, "0 to 1.5 eV": 0.95}, "shares_at_the_fermi_level_percent": {"Zr 4d": 40, "Ni 3d": 22, "Mn 3d": 19, "the rest": 18}, "states_at_the_fermi_level_per_eV_per_atom_of_its_element": {"Zr 4d": 0.74, "Mn 3d": 0.36, "Ni 3d": 0.4}}, "structure": {"cell": {"a": 8.221, "b": 5.125, "c": 8.672}, "sites": [["Zr", "4c", 0.1899, 0, 0], ["Zr", "4c", 0.3158, 0, 0.3326], ["Mn", "4c", 0.2632, 0, 0.6655], ["Mn", "4d", 0, 0.2472, 0.2579], ["Ni", "2a", 0, 0, 0.5084], ["Ni", "2b", 0.5, 0, 0.8398], ["Ni", "4e", 0.5, 0.2593, 0.5816]], "relaxed_in": "r²SCAN", "starting_structure": "a calculated one from the Materials Project"}, "ground_state": {"method": "r²SCAN", "program": "our DFT code", "energy_above_hull_meV_per_atom": 29, "magnetic_order": "ferrimagnetic"}, "notes_on_the_results": {"notes": ["Within 1.5 eV of the Fermi level the density of states, per eV and atom and averaged over about 0.1 eV, is highest (1.68) at the lower end of that range. Within 1.5 eV of the Fermi level it is lowest (0.59) at −0.05 eV.", "The remaining notes are on the crystal's structure and ground state.", "Another structure of this formula, one from the Materials Project in space group Imma, lies 24 meV per atom below the crystal."]}, "run_times": {"this_property": ["Our DFT code, r²SCAN single point with density of states (12 atoms, 320 k-points, 1,800-point k-mesh for the density of states, spin-polarised): 2.1 min on 16 vCPUs (AMD EPYC)."]}}